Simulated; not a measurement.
{"formula": "Sn3O4", "space_group": "P4_2/mbc", "property": "point defect", "of": {"defect": "C on O's site", "site": ["O", "8h", 0.1002, 0.6246, 0]}, "method": {"name": "HSE06 supercell at one k-point, with the atoms held where r²SCAN left them after a search in PBEsol, and corrected for its size", "program": "VASP 6.6.1, with our DFT code for the band gap and the permittivities, and pydefect 0.10.1 for the correction", "known_error": "Only two deep acceptors' levels were checked, which were 0.06 and 0.13 eV deeper than measured; it binds localised holes less deeply than our study in r²SCAN, by up to 2 eV in the widest gaps."}, "notes": ["VASP then ran HSE06 on four of the defect's structures and on the perfect cell, with the atoms held. Those are the states that were stable in r²SCAN or might become so, and the hybrid hasn't tested any other charge. The valence-band top is the perfect cell's highest level, moved by r²SCAN's step from its k-point to the true top, and the gap of 2.4 eV is HSE06's by our DFT code. These values leave out spin–orbit coupling, which hardly changes the ground state's gap.", "Only the nearest neighbours are listed, so longer bonds may be left out.", "The remaining notes are on the crystal's structure and ground state.", "The gap in r²SCAN is typically 20 to 30% too narrow, by our tests."], "caution": "Some of these results are doubtful; see the notes after them.", "values": {"host_band_gap_eV": 2.35, "stable_charges": [0, -1, -2], "further_charges_may_be_stable": true, "transition_levels": [{"charges": "0/-1", "above_valence_band_eV": 0.89, "below_conduction_band_eV": 1.46}, {"charges": "-1/-2", "above_valence_band_eV": 1.23, "below_conduction_band_eV": 1.13}]}, "structure": {"cell": {"a": 8.678, "c": 6.222}, "sites": [["Sn", "4d", 0, 0.5, 0.25], ["Sn", "8h", 0.1482, 0.1657, 0], ["O", "8g", 0.3314, 0.8314, 0.25], ["O", "8h", 0.1002, 0.6246, 0]], "relaxed_in": "r²SCAN", "starting_structure": "a guess, made by putting other elements into another crystal's structure, and relaxing or resizing it with learned potentials"}, "ground_state": {"method": "r²SCAN", "program": "our DFT code", "energy_above_hull_meV_per_atom": 38, "magnetic_order": "none"}, "notes_on_the_results": {"notes": ["Charges from 0 to −2 were calculated, in a supercell of 56 atoms whose images lie 10.7 Å apart. There, at one mean-value k-point, away from Γ, VASP relaxed ten defect structures with PBEsol, and then, with r²SCAN, the best at each charge that the defect held. A relaxation stops, often at its first step in the second functional, once it is predicted to gain under 4 meV more in the first or 8 meV in the second, and that gain is counted. One that runs out of steps may have up to 50 meV left. The size correction (after Kumagai and Oba) uses a static permittivity of 11.0 to 14.0 by axis. Of two sites it is on the one that is lowest at a charge of −2, by 0.92 eV in PBEsol. Its other charges were started only there, and on another site its levels may differ.", "As the Fermi level rises through the gap, the defect's charge goes from 0 to −1, then −2. (0/−1) lies 0.89 eV above the valence-band top and 1.46 eV below the conduction-band bottom. (−1/−2) lies 1.23 eV above the valence-band top and 1.13 eV below the conduction-band bottom. No positive state was found to be stable in the gap.", "Counting from the valence-band top, the study from r²SCAN's energies, in the same gap, has (0/−1) unsettled at 0.76 eV; (−1/−2) at 1.41 eV. That study's energy at a charge of −1 isn't plain r²SCAN's, whose self-interaction tends to spread a carrier. The trapped hole's energy is taken from its orbital, as calculated in the same structure without that carrier.", "At a charge of −2, it has 4 Sn at 2.12 to 2.27 Å, where O had 3 Sn at 2.08 to 2.21 Å. At a charge of −1, with one unpaired electron and 71% of the atoms' spin on one C and two Sn, it has 4 Sn at 2.15 to 2.36 Å, where O had 3 Sn at 2.08 to 2.21 Å, and lies 0.3 Å off the site. At a charge of 0, it has 4 Sn at 2.18 to 2.27 Å, where O had 3 Sn at 2.08 to 2.21 Å, and lies 0.4 Å off the site.", "With self-interaction taken out, the study in r²SCAN traps a hole 1.41 eV from the valence-band top, at a charge of −1. Methods can differ by half an eV or more on such a carrier, even on one structure.", "No run was made at a positive charge, since the search stops where PBEsol shows no level of the defect's own for more holes, so such a state isn't ruled out."]}, "run_times": {"this_property": ["Our DFT code, r²SCAN single point (28 atoms, 24 k-points): 18 s on 4 vCPUs (AMD EPYC).", "Our DFT code, HSE06 single point with band energies (28 atoms, 36 k-points, bands at 1 k-point): 2.6 min on 16 vCPUs (AMD EPYC).", "Our DFT code, r²SCAN single point with band energies (28 atoms, 54 k-points, bands at 4 k-points): 30 s on 4 vCPUs (AMD EPYC).", "Our DFT code, r²SCAN DFPT Γ-point phonons, permittivity and Born charges with their ground state (28 atoms, 45 k-points, further k-points of its own for the field's response): 2.0 min on 16 vCPUs (AMD EPYC).", "pydefect, finite-size charge corrections, 22 runs: 2 to 5 s each on 4 vCPUs, summing to 65 s.", "Its runs, timed or not, include those on the perfect crystal, and the semilocal search for the defect's structures."]}}